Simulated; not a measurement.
{"formula": "BaRhF5", "space_group": "P2_12_12_1", "property": "lattice thermal conductivity", "of": {"temperature_K": 600}, "method": {"name": "the phonons' Boltzmann equation with three-phonon, four-phonon and isotope scattering, and wave-like tunnelling between branches, on forces from r²SCAN", "program": "The DFT code, phono3py 4.13 and FourPhonon 1.3, with our own scripts for the force constants", "known_error": "In our test of r²SCAN near 300 K on 7 crystals with such strongly damped phonons, it was typically a factor of 1.4 from the measured value, and mostly too low."}, "notes": ["The crystal is taken as perfectly ordered, and any mixing of its elements on one kind of site, as in a solid solution, would usually lower the conductivity, and greatly if their masses differ widely.", "The conductivity is a mean over directions, for the perfect lattice as it is at 0 K, whether or not that survives to this temperature.", "The force constants were fitted to the forces in 70 randomly displaced supercells, with Born charges found by perturbation theory with r²SCAN.", "The strongest bonds set the cubic forces' share, which says little of a loosely held atom.", "The carriers' medians are weighted by the heat that each mode carries, and that of the free path needn't be the product of the other two. These medians follow whichever modes still carry the heat, so more scattering can raise them.", "Branches are counted from the lowest at each wavevector.", "The phonons' mesh has 189 wavevectors, and a listed mode's share of the heat is that of all its equivalent wavevectors together. The modes nearest Γ also stand for the longer waves that the mesh misses, so their shares, and those of the lowest frequencies, depend on the mesh. The four-phonon rates are sampled at random, so the lifetime and share of a mode that is scattered mostly that way can be far off.", "Tunnelling between branches is in the conductivity, and is left out of the shares of the heat and of the medians.", "Wavevectors q are in the reciprocal axes of the conventional cell.", "The remaining notes are on the crystal's structure and ground state.", "In our tests on compounds of Rh, Ir, Pd, Pt or Au with oxygen or a halogen, the gap in r²SCAN was typically 30 to 50% narrower than HSE06's, which may itself be too wide."], "caution": "Some of these results are doubtful; see the notes after them.", "values": {"conductivity_W_per_m_K": 0.87, "conductivity_by_axis_W_per_m_K": {"a": 0.83, "b": 0.84, "c": 0.92}, "isotopically_pure_conductivity_W_per_m_K": 0.87, "conductivity_in_100_nm_grains_W_per_m_K": 0.83, "conductivity_by_axis_within_one_100_nm_grain_W_per_m_K": {"a": 0.8, "b": 0.8, "c": 0.88}, "frequency_below_which_heat_is_carried_in_100_nm_grains_cm-1": {"50%": 43, "90%": 125}, "percent_of_heat_by_the_lowest_three_branches_in_100_nm_grains": 55, "lattice_thermal_diffusivity_mm2_per_s": 0.31, "isochoric_heat_capacity_MJ_per_m3_K": 2.79, "heat_carriers": {"median_free_path_nm": 5.1, "median_speed_km_per_s": 2.0, "median_lifetime_ps": 2.2, "percent_of_heat_capacity_that_carries_half_the_heat": 0.75}, "frequency_below_which_heat_is_carried_cm-1": {"50%": 42, "90%": 115}, "percent_of_heat_by_frequency_cm-1": {"0 to 25": 22, "25 to 50": 41, "50 to 75": 18, "75 to 100": 7, "100 to 125": 2, "125 to 150": 1, "150 to 175": 1, "175 to 200": 1, "200 to 225": 1, "225 to 250": 0, "over 250": 5}, "percent_of_heat_by_branch": {"1": 23, "2": 21, "3": 12, "4": 7, "5": 14, "6": 2, "7 to 84": 21}, "modes_that_carry_the_most_heat": [{"branch": 5, "at": "q = (0, 1/7, 1/3)", "equivalent_wavevectors": 4, "frequency_cm-1": 46, "speed_km_per_s": 3.8, "lifetime_ps": 2.9, "percent_of_heat": 3.4}, {"branch": 5, "at": "q = (0, 0, 1/3)", "equivalent_wavevectors": 2, "frequency_cm-1": 36, "speed_km_per_s": 4.1, "lifetime_ps": 4.2, "percent_of_heat": 3.3}, {"branch": 2, "at": "q = (0, 0, 1/3)", "equivalent_wavevectors": 2, "frequency_cm-1": 17, "speed_km_per_s": 2.1, "lifetime_ps": 15, "percent_of_heat": 3.1}, {"branch": 1, "at": "q = (0, 1/7, 0)", "equivalent_wavevectors": 2, "frequency_cm-1": 17, "speed_km_per_s": 2.0, "lifetime_ps": 15, "percent_of_heat": 3.0}, {"branch": 5, "at": "q = (1/9, 0, 1/3)", "equivalent_wavevectors": 4, "frequency_cm-1": 42, "speed_km_per_s": 3.4, "lifetime_ps": 2.8, "percent_of_heat": 2.5}, {"branch": 3, "at": "q = (1/9, 0, 0)", "equivalent_wavevectors": 2, "frequency_cm-1": 26, "speed_km_per_s": 3.3, "lifetime_ps": 5.5, "percent_of_heat": 2.5}, {"branch": 3, "at": "q = (0, 1/7, 0)", "equivalent_wavevectors": 2, "frequency_cm-1": 31, "speed_km_per_s": 3.6, "lifetime_ps": 3.9, "percent_of_heat": 2.4}, {"branch": 1, "at": "q = (1/9, 1/7, 1/3)", "equivalent_wavevectors": 8, "frequency_cm-1": 26, "speed_km_per_s": 2.0, "lifetime_ps": 4.2, "percent_of_heat": 2.3}], "heat_capacity_weighted_anharmonic_linewidth_percent_of_frequency": 7.8, "cubic_forces_at_classical_thermal_displacements_percent_of_harmonic": 27, "four_phonon_percent_of_heat_carrying_phonons_scattering": 20, "tunnelling_percent_of_conductivity": 47}, "structure": {"cell": {"a": 4.896, "b": 5.75, "c": 14.093}, "sites": [["Ba", "4a", 0.224, 0.1652, 0.1579], ["Rh", "4a", 0.1703, 0.1502, 0.4161], ["F", "4a", 0.003, 0.3893, 0.5011], ["F", "4a", 0.0197, 0.8918, 0.4906], ["F", "4a", 0.1476, 0.6632, 0.1672], ["F", "4a", 0.1871, 0.0811, 0.8262], ["F", "4a", 0.1964, 0.5934, 0.8333]], "relaxed_in": "r²SCAN", "starting_structure": "a guess, made by putting other elements into another crystal's structure, and relaxing or resizing it with learned potentials"}, "ground_state": {"method": "r²SCAN", "program": "dft", "energy_above_hull_meV_per_atom": 0, "magnetic_order": "none"}, "notes_on_the_results": {"notes": ["The conductivity would be 15% higher without four-phonon scattering, and unchanged in the relaxation-time approximation.", "Our own correction for the longest sound waves, which phono3py's mesh samples poorly, gives 9% of the conductivity.", "The grains' walls are taken to scatter every phonon. The conductivity in grains includes 0.41 W/(m K) of tunnelling, which was calculated again with the walls' scattering added to the modes' widths. The values by axis within one grain include tunnelling.", "Tunnelling isn't calculated again for the mean values without four-phonon scattering and with one isotope of each element, but is held at 0.41 W/(m K).", "By the fitted force constants, the lowest optical mode at Γ is 33 cm⁻¹, moving the atoms mostly along a, with 36% of its kinetic energy on Rh, 33% on F and 32% on Ba; and the lowest mode of the waves that double the cell, at q = (0, 0, 1/2), is 21 cm⁻¹, moving the atoms mostly along a, with 39% of its kinetic energy on Ba, 32% on Rh and 29% on F. Under 40 cm⁻¹ the fit can be off by tens of cm⁻¹, and can hide a weak instability. A mode can be low because its atoms are heavy, so these shares needn't show which atom is held most loosely.", "At 600 K its phonons are strongly damped. Heat then also shifts their frequencies, which is left out, and can change the value by a third or more.", "A separate calculation of its harmonic spectrum, by frozen waves, found no imaginary mode at its own wavevectors."]}, "run_times": {"this_property": ["Drawing of randomly displaced supercells: 3 s on 4 vCPUs (Intel Xeon).", "r²SCAN single point, 74 runs: from 5 s (84 atoms, 3 k-points) to 57 s (140 atoms, 6 k-points) on 16 vCPUs, summing to 21 min.", "r²SCAN DFPT permittivity and Born charges with their ground state (28 atoms, 40 k-points, further k-points of its own for the field's response): 19 s on 16 vCPUs (AMD EPYC).", "phono3py and FourPhonon, phonon Boltzmann transport with three-phonon scattering and randomly sampled four-phonon processes, after a fit of force constants to given forces (28 atoms, 189 three-phonon q-points): 8.8 min on 16 vCPUs (AMD EPYC).", "Together these used 8.1 vCPU-hours."]}}